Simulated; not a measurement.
{"formula": "MgZnPtO4", "space_group": "Imma", "property": "band gap", "method": {"name": "HSE06, without phonons or spin–orbit coupling, but for the values that name the coupling", "program": "dft", "known_error": "We have no test on such crystals, and in our tests on nine compounds of Pd, Pt or Ir without moments, none an oxide, fluoride or chloride, HSE06 missed the measured gap by 0.3 eV on average, either way."}, "notes": ["If this gap lies between the filled and the empty d levels of Pt, excitations within that shell can absorb light far below it.", "The change that spin–orbit coupling makes to the gap is from HSE06 made self-consistent with it.", "Coordinates of k are in the reciprocal axes of the conventional cell."], "values": {"band_gap_eV": 2.7, "gap_type": "direct", "valence_top_at": "zone-boundary point k = (0, 0, 1)", "conduction_bottom_at": "zone-boundary point k = (0, 0, 1)", "least_direct_gap_eV": 2.7, "band_gap_with_spin_orbit_eV": 2.77, "least_direct_gap_with_spin_orbit_eV": 2.77}, "structure": {"cell": {"a": 5.913, "b": 6.125, "c": 8.488}, "sites": [["Mg", "4c", 0.25, 0.25, 0.25], ["Zn", "4e", 0, 0.25, 0.6479], ["Pt", "4a", 0, 0, 0], ["O", "8h", 0, 0.0215, 0.2384], ["O", "8i", 0.2263, 0.25, 0.0025]], "relaxed_in": "r²SCAN", "starting_structure": "a calculated one from the Alexandria database"}, "ground_state": {"method": "r²SCAN", "program": "dft", "energy_above_hull_meV_per_atom": 0, "band_gap_eV": 1.36, "band_gap_with_spin_orbit_eV": 1.43, "magnetic_order": "none"}, "run_times": {"this_property": ["HSE06 single point with band energies, 2 runs (14 atoms): 9 s (3×3×3 k-mesh, bands at 1 k-point) and 25 s (5×5×5 k-mesh, bands at 3 k-points) on 16 vCPUs (AMD EPYC).", "HSE06+SOC single point with band energies (14 atoms, 3×3×3 k-mesh, bands at 1 k-point): 54 s on 16 vCPUs (AMD EPYC).", "Together these used 23 vCPU-minutes."]}}